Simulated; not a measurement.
{"formula": "AgTeS", "space_group": "P1", "property": "infrared spectrum", "method": {"name": "r²SCAN+rVV10, from the harmonic vibrations at Γ and the Born charges, with the response to a field in r²SCAN", "program": "dft", "known_error": "In our tests of r²SCAN on 200 measured infrared and Raman lines of 41 crystals, half of the frequencies were within 1.6% and nine in ten within 7%, soft ones worst, but no intensity was compared with a measurement."}, "notes": ["By symmetry, the optical modes are 15A, seen in both Raman and infrared spectra.", "Only a few kinds of bond are examined in naming a mode's motion, so it may also stretch others.", "The lines are at their harmonic, transverse frequencies. Stability away from Γ wasn't calculated. Intensities are areas, averaged over directions and for a mole of the formula as it's written. A relative one has the largest as 100. Only the main shares of the kinetic energy are given.", "The values leave out spin–orbit coupling.", "The remaining notes are on the crystal's structure and ground state.", "r²SCAN+rVV10 puts Cu's and Ag's filled d levels too high, so such a compound's gap is typically 0.6 to 1.1 eV too narrow, and can close."], "caution": "Some of these results are doubtful; see the notes after them.", "structure": {"cell": {"a": 4.841, "b": 5.374, "c": 6.514, "alpha": 83.49, "beta": 72.12, "gamma": 63.93}, "sites": [["Ag", "1a", 0, 0, 0], ["Ag", "1a", 0.344, 0.3621, 0.2244], ["Te", "1a", 0.0507, 0.4879, 0.8605], ["Te", "1a", 0.7117, 0.6742, 0.5048], ["S", "1a", 0.4895, 0.8399, 0.1662], ["S", "1a", 0.6002, 0.2688, 0.559]], "relaxed_in": "r²SCAN+rVV10", "starting_structure": "a calculated one from the Alexandria database"}, "values": {"infrared_active_lines": 15, "strongest_line_cm-1": 209, "its_intensity_km_per_mol": 304, "total_intensity_km_per_mol": 1390, "highest_polar_longitudinal_frequency_cm-1": 276, "lines": [{"frequency_cm-1": 33, "symmetry": "A", "relative_intensity": 6, "raman_active": true, "kinetic_energy": "Ag 80%, Te 16%"}, {"frequency_cm-1": 47, "symmetry": "A", "relative_intensity": 15, "raman_active": true, "kinetic_energy": "Ag 71%, Te 21%"}, {"frequency_cm-1": 56, "symmetry": "A", "relative_intensity": 7, "raman_active": true, "kinetic_energy": "Ag 60%, Te 36%"}, {"frequency_cm-1": 68, "symmetry": "A", "relative_intensity": 17, "raman_active": true, "kinetic_energy": "Te 48%, Ag 44%"}, {"frequency_cm-1": 80, "symmetry": "A", "relative_intensity": 47, "raman_active": true, "kinetic_energy": "Ag 51%, Te 40%"}, {"frequency_cm-1": 86, "symmetry": "A", "relative_intensity": 15, "raman_active": true, "kinetic_energy": "Ag 58%, Te 37%"}, {"frequency_cm-1": 99, "symmetry": "A", "relative_intensity": 69, "raman_active": true, "kinetic_energy": "Te 46%, Ag 45%"}, {"frequency_cm-1": 125, "symmetry": "A", "relative_intensity": 30, "raman_active": true, "kinetic_energy": "Te 88%"}, {"frequency_cm-1": 134, "symmetry": "A", "relative_intensity": 50, "raman_active": true, "kinetic_energy": "S 54%, Te 31%, Ag 15%"}, {"frequency_cm-1": 152, "symmetry": "A", "relative_intensity": 28, "raman_active": true, "kinetic_energy": "Te 46%, Ag 31%, S 23%"}, {"frequency_cm-1": 175, "symmetry": "A", "relative_intensity": 33, "raman_active": true, "kinetic_energy": "S 86%"}, {"frequency_cm-1": 187, "symmetry": "A", "relative_intensity": 17, "raman_active": true, "kinetic_energy": "S 88%"}, {"frequency_cm-1": 209, "symmetry": "A", "relative_intensity": 100, "raman_active": true, "kinetic_energy": "S 82%", "motion": "stretches Te–S"}, {"frequency_cm-1": 242, "symmetry": "A", "relative_intensity": 5, "raman_active": true, "kinetic_energy": "S 97%", "motion": "stretches Te–S"}, {"frequency_cm-1": 270, "symmetry": "A", "relative_intensity": 19, "raman_active": true, "kinetic_energy": "S 83%, Te 16%", "motion": "stretches Te–S"}]}, "ground_state": {"method": "r²SCAN+rVV10", "program": "dft", "energy_above_hull_meV_per_atom": 98, "magnetic_order": "none"}, "notes_on_the_results": {"notes": ["The Born charges, as means over directions and each element's atoms, are 1.37 for Ag, 1.48 for Te and −2.85 for S. A line's dipole needn't follow from the mean Born charges, since their principal values run from 0.91 to 1.80 for Ag, from −3.46 to 7.61 for Te and from −5.99 to −1.26 for S.", "In this method a strain lowers the structure's energy, so it is mechanically unstable, and these values are for it undistorted.", "The remaining notes are on the crystal's structure and ground state.", "Started from a learned potential's guess instead, DFT relaxes the crystal into another form, with space group P1 and 23.85 Å³ per atom, which is 41 meV per atom lower, and which the energy above the hull doesn't count."]}, "run_times": {"this_property": ["r²SCAN+rVV10 finite-difference Γ-point phonons with their ground state (6 atoms, 280 k-points): 6.4 min on 16 vCPUs (Intel Xeon).", "r²SCAN DFPT permittivity and Born charges with their ground state (6 atoms, 280 k-points, 432-point k-mesh for the density and further k-points of its own for the field's response): 3.0 min on 16 vCPUs (Intel Xeon).", "Together these used 2.5 vCPU-hours."]}}